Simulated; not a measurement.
{"material": "Au(001) on VSi₂(0001) (C40 structure)", "family": "metal films on silicides and a germanide", "design": {"metal": "Au(001)", "substrate": "VSi2(0001)"}, "interface": "Au(001) on VSi₂(0001) (C40 structure)", "metal_structure": "fcc", "model": "A clean film on a clean face, at 0 K. It is strained to a common cell with at least six of its atoms to a layer, and never to a smaller one or a multiple of that, even where the two lattices match, so it usually meets the face at many different sites. The work of adhesion is the work to part them, or twice the metal's surface energy if that is less. The contact angle follows from it by the Young–Dupré equation.", "method": "r²SCAN+rVV10 with PAW at 450 eV, in the DFT code. The learned potential PET-MAD searched for the face's reconstruction and the film's placing, and DFT relaxed the lowest that it found, with the ceramic's lower half held and the film's outer layers rigid. There is no dipole correction. The metal's surface energy is for the film's own strain, by r²SCAN+rVV10, with its own PAW datasets and a smooth cutoff centred on 420 eV. The crystal was strained in the plane as the film is, and its planes' spacing was relaxed. A slab of eight such planes, with one cell in the plane and so no room to reconstruct, was relaxed, and counted from that crystal. With no strain that method gives 1.38 J/m², against 1.39 at 450 eV in the DFT code. Each material's crystal, the ceramic's surface energy and an insulator's band edges were calculated once beforehand, and aren't among this design's timed runs. The crystals and edges are from the DFT code, and a surface energy whose method isn't given above is from the DFT code.", "check_against_measurements": {"summary": "No measurement of wetting was found for these crystals, so the values are unchecked. On insulating oxides and halides, the same method's changes were 0.73 J/m² off, against 0.84 for predicting none.", "properties": {}}, "caution": "Some of these results are doubtful; see the notes after them.", "work_of_adhesion_J_per_m2": 2.64, "work_to_part_J_per_m2": 2.64, "work_to_part_before_sides_relax_J_per_m2": 2.95, "work_to_part_by_PET_MAD_J_per_m2": 2.32, "given_back_as_sides_relax_J_per_m2": {"film": 0.22, "ceramic": 0.09}, "contact_angle_degrees": 35, "metal_surface_energy_J_per_m2": 1.45, "ceramic_surface_energy_mean_of_both_faces_J_per_m2": 2.53, "first_layer_above_highest_ceramic_atom_angstrom": 2.07, "first_layer_to_nearest_ceramic_atom": {"Au–V": {"least_angstrom": 2.59, "mean_angstrom": 2.81, "film_atoms": 12, "film_atoms_near_the_least": 10, "near_means_within_angstrom": 0.35}, "Au–Si": {"least_angstrom": 2.41, "mean_angstrom": 2.55, "film_atoms": 12, "film_atoms_near_the_least": 11, "near_means_within_angstrom": 0.35}}, "in_the_top_angstrom_of_a_cell_of_the_bare_face": "2 Si and 1 V", "area_angstrom2": 106.3, "film_principal_strains": [0.0621, -0.0082], "angle_as_laid_between_film_shortest_in_plane_bond_and_face_shortest_repeat_degrees": 0.0, "k_mesh": [3, 2, 1], "crystals": ["VSi₂ is indexed in P6422, with a = 4.522 Å, c = 6.320 Å, as DFT relaxed it. It started from the Crystallography Open Database's entry 1532198, which PET-MAD relaxed first."], "structure_relaxed_by_PET_MAD": {"cell_angstrom": [[-4.522, -7.832, 0.0], [11.305, -3.916, 0.0], [0.0, 0.0, 30.031]], "elements": ["V", "V", "V", "V", "V", "V", "Si", "Si", "Si", "Si", "Si", "Si", "Si", "Si", "Si", "Si", "Si", "Si", "V", "V", "V", "V", "V", "V", "Si", "Si", "Si", "Si", "Si", "Si", "Si", "Si", "Si", "Si", "Si", "Si", "V", "V", "V", "V", "V", "V", "Si", "Si", "Si", "Si", "Si", "Si", "Si", "Si", "Si", "Si", "Si", "Si", "V", "V", "V", "V", "V", "V", "Si", "Si", "Si", "Si", "Si", "Si", "Si", "Si", "Si", "Si", "Si", "Si", "V", "V", "V", "V", "V", "V", "Si", "Si", "Si", "Si", "Si", "Si", "Si", "Si", "Si", "Si", "Si", "Si", "V", "V", "V", "V", "V", "V", "Si", "Si", "Si", "Si", "Si", "Si", "Si", "Si", "Si", "Si", "Si", "Si", "Au", "Au", "Au", "Au", "Au", "Au", "Au", "Au", "Au", "Au", "Au", "Au", "Au", "Au", "Au", "Au", "Au", "Au", "Au", "Au", "Au", "Au", "Au", "Au", "Au", "Au", "Au", "Au", "Au", "Au", "Au", "Au", "Au", "Au", "Au", "Au", "Au", "Au", "Au", "Au", "Au", "Au", "Au", "Au", "Au", "Au", "Au", "Au"], "positions_angstrom": [[2.263, -7.831, 5.642], [-2.259, -7.831, 5.642], [4.524, -3.915, 5.642], [0.002, -3.915, 5.642], [6.785, -7.831, 5.642], [9.046, -3.915, 5.642], [-0.017, -6.503, 5.501], [6.766, -10.419, 5.501], [2.244, -2.587, 5.501], [9.027, -6.503, 5.501], [4.505, -6.503, 5.501], [6.766, -2.587, 5.501], [2.283, -5.244, 5.5], [-2.239, -5.244, 5.5], [0.022, -9.16, 5.5], [0.022, -1.327, 5.5], [6.805, -5.244, 5.5], [4.544, -9.16, 5.5], [3.393, -5.874, 7.688], [-1.129, -5.874, 7.688], [1.132, -9.79, 7.688], [1.132, -1.958, 7.688], [7.915, -5.874, 7.688], [5.654, -9.79, 7.688], [1.168, -4.554, 7.658], [7.951, -8.47, 7.658], [-1.093, -8.47, 7.658], [10.212, -4.554, 7.658], [5.69, -4.554, 7.658], [3.429, -8.47, 7.658], [1.096, -7.194, 7.658], [-3.426, -7.194, 7.658], [3.357, -3.278, 7.658], [-1.165, -3.278, 7.658], [5.618, -7.194, 7.658], [7.879, -3.278, 7.658], [1.13, -5.874, 9.778], [-3.392, -5.874, 9.778], [3.391, -1.958, 9.778], [-1.13, -1.958, 9.778], [5.652, -5.874, 9.778], [3.391, -9.79, 9.778], [3.417, -7.194, 9.778], [-1.105, -7.194, 9.778], [5.678, -3.278, 9.778], [1.156, -3.278, 9.778], [7.939, -7.194, 9.778], [5.678, -11.11, 9.778], [-1.156, -4.554, 9.778], [5.627, -8.47, 9.778], [1.105, -0.638, 9.778], [7.888, -4.554, 9.778], [3.366, -4.554, 9.778], [1.105, -8.47, 9.778], [2.257, -7.83, 11.873], [-2.266, -7.83, 11.886], [4.523, -3.916, 11.886], [0.0, -3.916, 11.89], [6.78, -7.832, 11.892], [9.046, -3.92, 11.877], [-0.004, -6.55, 11.877], [6.782, -10.472, 11.886], [2.263, -2.637, 11.885], [9.052, -6.559, 11.888], [4.528, -6.561, 11.885], [6.784, -2.637, 11.872], [2.254, -5.188, 11.886], [-2.265, -5.192, 11.883], [-0.002, -9.107, 11.873], [0.002, -1.279, 11.886], [6.781, -5.192, 11.885], [4.529, -9.119, 11.877], [3.396, -5.864, 13.965], [-1.127, -5.863, 13.981], [1.134, -9.784, 13.965], [1.134, -1.964, 13.997], [7.911, -5.878, 13.98], [5.644, -9.792, 14.002], [1.165, -4.535, 14.016], [7.933, -8.47, 13.986], [-1.092, -8.461, 13.974], [10.198, -4.565, 13.992], [5.675, -4.579, 14.012], [3.417, -8.444, 13.939], [1.102, -7.169, 13.972], [-3.43, -7.21, 13.991], [3.376, -3.277, 13.985], [-1.149, -3.291, 14.006], [5.633, -7.177, 14.024], [7.881, -3.313, 13.952], [1.168, -5.882, 16.046], [7.858, -9.792, 16.023], [3.457, -1.938, 16.03], [10.204, -5.872, 16.057], [5.626, -5.863, 16.138], [3.362, -9.79, 15.92], [3.385, -7.2, 16.1], [-1.256, -7.152, 16.053], [5.761, -3.25, 16.078], [1.249, -3.261, 16.202], [8.038, -7.176, 16.069], [5.506, -11.128, 16.146], [-1.155, -4.552, 16.206], [5.472, -8.484, 16.129], [1.245, -0.684, 16.13], [7.917, -4.555, 16.138], [3.367, -4.558, 16.108], [1.229, -8.448, 16.085], [5.07, -14.336, 18.549], [2.616, -12.867, 18.44], [0.083, -11.44, 18.204], [9.018, -13.7, 18.393], [6.82, -11.859, 18.194], [4.67, -10.023, 18.319], [2.076, -9.218, 18.327], [11.183, -11.492, 18.143], [9.016, -9.711, 18.347], [2.268, -15.744, 18.079], [-1.41, -13.922, 18.28], [7.269, -16.222, 18.306], [5.678, -16.586, 20.592], [3.186, -14.932, 20.552], [0.651, -13.44, 20.357], [-1.761, -11.816, 20.396], [7.149, -13.999, 20.461], [4.78, -12.215, 20.395], [2.283, -10.86, 20.514], [-0.132, -9.26, 20.396], [8.755, -11.522, 20.429], [6.414, -9.732, 20.412], [3.807, -8.152, 20.373], [1.287, -6.564, 20.389], [5.197, -14.492, 22.481], [2.747, -12.86, 22.481], [0.298, -11.228, 22.481], [9.153, -13.513, 22.481], [6.704, -11.881, 22.481], [4.255, -10.249, 22.481], [1.805, -8.618, 22.481], [10.661, -10.902, 22.481], [8.211, -9.27, 22.481], [1.24, -15.471, 22.481], [-1.21, -13.839, 22.481], [7.646, -16.124, 22.481], [5.668, -16.613, 24.531], [3.218, -14.981, 24.531], [0.769, -13.35, 24.531], [-1.68, -11.718, 24.531], [7.175, -14.002, 24.531], [4.726, -12.371, 24.531], [2.276, -10.739, 24.531], [-0.173, -9.107, 24.531], [8.682, -11.392, 24.531], [6.233, -9.76, 24.531], [3.784, -8.128, 24.531], [1.334, -6.496, 24.531]]}, "structure_relaxed_by_DFT": {"cell_angstrom": [[-4.522, -7.832, 0.0], [11.305, -3.916, 0.0], [0.0, 0.0, 30.031]], "elements": ["V", "V", "V", "V", "V", "V", "Si", "Si", "Si", "Si", "Si", "Si", "Si", "Si", "Si", "Si", "Si", "Si", "V", "V", "V", "V", "V", "V", "Si", "Si", "Si", "Si", "Si", "Si", "Si", "Si", "Si", "Si", "Si", "Si", "V", "V", "V", "V", "V", "V", "Si", "Si", "Si", "Si", "Si", "Si", "Si", "Si", "Si", "Si", "Si", "Si", "V", "V", "V", "V", "V", "V", "Si", "Si", "Si", "Si", "Si", "Si", "Si", "Si", "Si", "Si", "Si", "Si", "V", "V", "V", "V", "V", "V", "Si", "Si", "Si", "Si", "Si", "Si", "Si", "Si", "Si", "Si", "Si", "Si", "V", "V", "V", "V", "V", "V", "Si", "Si", "Si", "Si", "Si", "Si", "Si", "Si", "Si", "Si", "Si", "Si", "Au", "Au", "Au", "Au", "Au", "Au", "Au", "Au", "Au", "Au", "Au", "Au", "Au", "Au", "Au", "Au", "Au", "Au", "Au", "Au", "Au", "Au", "Au", "Au", "Au", "Au", "Au", "Au", "Au", "Au", "Au", "Au", "Au", "Au", "Au", "Au", "Au", "Au", "Au", "Au", "Au", "Au", "Au", "Au", "Au", "Au", "Au", "Au"], "positions_angstrom": [[2.263, -7.831, 5.642], [-2.259, -7.831, 5.642], [4.524, -3.915, 5.642], [0.002, -3.915, 5.642], [6.785, -7.831, 5.642], [9.046, -3.915, 5.642], [-0.017, -6.503, 5.501], [6.766, -10.419, 5.501], [2.244, -2.587, 5.501], [9.027, -6.503, 5.501], [4.505, -6.503, 5.501], [6.766, -2.587, 5.501], [2.283, -5.244, 5.5], [-2.239, -5.244, 5.5], [0.022, -9.16, 5.5], [0.022, -1.327, 5.5], [6.805, -5.244, 5.5], [4.544, -9.16, 5.5], [3.393, -5.874, 7.688], [-1.129, -5.874, 7.688], [1.132, -9.79, 7.688], [1.132, -1.958, 7.688], [7.915, -5.874, 7.688], [5.654, -9.79, 7.688], [1.168, -4.554, 7.658], [7.951, -8.47, 7.658], [-1.093, -8.47, 7.658], [10.212, -4.554, 7.658], [5.69, -4.554, 7.658], [3.429, -8.47, 7.658], [1.096, -7.194, 7.658], [-3.426, -7.194, 7.658], [3.357, -3.278, 7.658], [-1.165, -3.278, 7.658], [5.618, -7.194, 7.658], [7.879, -3.278, 7.658], [1.13, -5.874, 9.778], [-3.392, -5.874, 9.778], [3.391, -1.958, 9.778], [-1.13, -1.958, 9.778], [5.652, -5.874, 9.778], [3.391, -9.79, 9.778], [3.417, -7.194, 9.778], [-1.105, -7.194, 9.778], [5.678, -3.278, 9.778], [1.156, -3.278, 9.778], [7.939, -7.194, 9.778], [5.678, -11.11, 9.778], [-1.156, -4.554, 9.778], [5.627, -8.47, 9.778], [1.105, -0.638, 9.778], [7.888, -4.554, 9.778], [3.366, -4.554, 9.778], [1.105, -8.47, 9.778], [2.258, -7.825, 11.873], [-2.262, -7.829, 11.881], [4.524, -3.915, 11.89], [0.003, -3.915, 11.896], [6.781, -7.831, 11.894], [9.049, -3.923, 11.874], [-0.006, -6.547, 11.885], [6.785, -10.472, 11.891], [2.264, -2.634, 11.894], [9.052, -6.558, 11.896], [4.528, -6.556, 11.892], [6.786, -2.638, 11.873], [2.256, -5.188, 11.893], [-2.266, -5.193, 11.89], [-0.005, -9.103, 11.878], [0.005, -1.28, 11.896], [6.781, -5.195, 11.891], [4.528, -9.118, 11.878], [3.397, -5.862, 13.984], [-1.131, -5.86, 14.008], [1.136, -9.779, 13.97], [1.131, -1.967, 14.024], [7.915, -5.878, 14.0], [5.648, -9.794, 14.013], [1.165, -4.544, 14.022], [7.933, -8.46, 13.994], [-1.081, -8.453, 13.987], [10.201, -4.565, 14.001], [5.672, -4.578, 14.023], [3.419, -8.446, 13.939], [1.098, -7.163, 13.982], [-3.436, -7.222, 13.997], [3.38, -3.272, 14.0], [-1.148, -3.283, 14.017], [5.64, -7.173, 14.03], [7.879, -3.315, 13.954], [1.194, -5.893, 16.068], [7.84, -9.801, 16.019], [3.462, -1.928, 16.061], [10.203, -5.862, 16.077], [5.624, -5.876, 16.166], [3.355, -9.79, 15.925], [3.382, -7.202, 16.121], [-1.316, -7.145, 16.074], [5.772, -3.228, 16.084], [1.3, -3.266, 16.208], [8.081, -7.158, 16.11], [5.478, -11.116, 16.153], [-1.184, -4.574, 16.216], [5.433, -8.507, 16.116], [1.273, -0.706, 16.17], [7.909, -4.553, 16.159], [3.38, -4.579, 16.132], [1.256, -8.45, 16.081], [5.049, -14.266, 18.58], [2.567, -12.93, 18.433], [0.081, -11.388, 18.201], [8.99, -13.681, 18.408], [6.795, -11.846, 18.191], [4.634, -10.03, 18.329], [2.033, -9.273, 18.324], [11.222, -11.436, 18.108], [9.001, -9.739, 18.336], [2.264, -15.811, 18.034], [-1.37, -13.906, 18.287], [7.188, -16.18, 18.239], [5.674, -16.596, 20.533], [3.145, -14.958, 20.489], [0.626, -13.446, 20.312], [-1.771, -11.814, 20.342], [7.12, -14.018, 20.424], [4.769, -12.179, 20.363], [2.262, -10.893, 20.456], [-0.166, -9.242, 20.321], [8.717, -11.529, 20.388], [6.409, -9.721, 20.347], [3.76, -8.144, 20.312], [1.284, -6.541, 20.315], [5.181, -14.506, 22.364], [2.732, -12.875, 22.364], [0.282, -11.243, 22.364], [9.138, -13.527, 22.364], [6.689, -11.896, 22.364], [4.239, -10.264, 22.364], [1.79, -8.632, 22.364], [10.645, -10.917, 22.364], [8.196, -9.285, 22.364], [1.225, -15.486, 22.364], [-1.225, -13.854, 22.364], [7.631, -16.138, 22.364], [5.652, -16.628, 24.414], [3.203, -14.996, 24.414], [0.754, -13.364, 24.414], [-1.696, -11.733, 24.414], [7.16, -14.017, 24.414], [4.71, -12.385, 24.414], [2.261, -10.754, 24.414], [-0.188, -9.122, 24.414], [8.667, -11.406, 24.414], [6.218, -9.774, 24.414], [3.768, -8.143, 24.414], [1.319, -6.511, 24.414]]}, "notes_on_the_results": {"warnings": ["The first layer's atoms have moved sideways against one another by 0.5 Å in rms, so that layer has turned or rearranged under the rest of the film, and the results are for that structure. In PET-MAD this placing takes 2.32 J/m² to part, against a median of 2.31 for all 16.", "To fit the cell, the film's area is enlarged by over 5%. The metal's surface energy is that strained film's. The comparison with measurements used unstrained ones, so it doesn't test this one.", "The work to part, the contact angle and any cap on the work of adhesion are the strained film's too. A thick film or a drop would shed the strain, and its values would need a less strained cell."]}, "run_times": ["search of a film's placings with PET-MAD (156 atoms): 107 s on 16 vCPUs (Intel Xeon).", "r²SCAN+rVV10 relaxation of a slab, 5 runs (48 to 156 atoms): 45 to 839 s each on 16 vCPUs (AMD EPYC, Intel Xeon).", "r²SCAN+rVV10 relaxation of a metal's crystal and slab, 2 runs (8 atoms): 34 to 37 s each on 16 vCPUs (Intel Xeon)."]}